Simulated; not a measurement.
{"title": "HCl breaking the Si–O back bond of (*O)₃SiCl, with H₂O as the proton's relay, on α-cristobalite SiO₂(101) with 4.9 Cl per nm²", "sort": "cleavage of a back bond", "process": "chemical etching, by neutral molecules or atoms in a vacuum, with no ions, light or solvent", "equation": "(*O)₃SiCl + HCl(g) + H₂O(g) → (*O)₂SiCl₂ + *OH + H₂O(g)", "notation": "A star marks an atom that is bound to the rest of the solid, a dot a dangling bond, and (g) one molecule or atom in the gas.", "surface": "α-cristobalite SiO₂(101) with 4.9 Cl per nm².", "molecules": ["HCl, hydrogen chloride", "H₂O, water"], "series": [{"series": "A molecule breaks one of a surface atom's bonds (the proton's relay: H₂O; the surface: α-cristobalite SiO₂(101) with 4.9 Cl per nm²; the site: 1; the bond: to *O (a back bond); the atom's end groups: Cl; the atom's bonds to the solid: 3)", "what_changes": "the etchant", "here": "HCl"}, {"series": "A molecule breaks one of a surface atom's bonds (the etchant: HCl; the surface: α-cristobalite SiO₂(101) with 4.9 Cl per nm²; the site: 1; the bond: to *O (a back bond); the atom's end groups: Cl; the atom's bonds to the solid: 3)", "what_changes": "the proton's relay", "here": "H₂O"}, {"series": "A molecule breaks one of a surface atom's bonds (the etchant: HCl; the proton's relay: H₂O; the atom's end groups: Cl; the atom's bonds to the solid: 3; the kind of bond: one to the solid)", "what_changes": "the surface and its site, and where an atom has unlike bonds the one that breaks", "here": "α-cristobalite SiO₂(101) with 4.9 Cl per nm²; site 1; (*O)₃SiCl; bond to *O (a back bond)"}, {"series": "A molecule breaks one of a surface atom's bonds (the etchant: HCl; the proton's relay: H₂O; the surface: α-cristobalite SiO₂(101) with 4.9 Cl per nm²; the site: 1; the atom's end groups at first: Cl; the kind of bond: one to the solid; the earlier steps' gas: HCl)", "what_changes": "the number of earlier steps on that atom", "here": "0, (*O)₃SiCl, bond to *O (a back bond)"}, {"series": "A molecule breaks one of a surface atom's bonds (the etchant: HX; the proton's relay: H₂O; the surface: α-cristobalite SiO₂(101) with 4.9 X per nm²; the site: 1; the bond: to *O (a back bond); the atom's end groups: X; the atom's bonds to the solid: 3)", "what_changes": "the halogen X", "here": "Cl"}], "method": {"slab": "The slab was cut from the bulk crystal, with two sheets of tetrahedra. Its lowest layers are held at the bulk's places, and their cut bonds are capped with H. Its top was annealed with the learned potential PET-MAD-S 1.6, and r²SCAN+rVV10 then chose among several forms. For this record DFT relaxed all but the 40 held atoms of the slab's 104 (Si₃₂H₈O₅₆Cl₈), in a periodic cell of 12.86 by 12.86 Å at 99° (1.63 nm²) that is 25 Å high. The cell's sides and the held atoms' places were set beforehand, with our DFT code, another plane-wave PAW code.", "dft": "Plane-wave PAW DFT in VASP 6.6.1, with a cutoff of 500 eV, the Γ point alone, Gaussian smearing of 0.01 eV and a dipole correction. Each gas is one molecule in a box, at the same cutoff. The PAW datasets are VASP's Cl_h, H_GW, O_GW_new and Si, whose projectors are applied in real space on slabs. Structures were converged on r²SCAN+rVV10's own forces, to 0.03 eV/Å unless a doubt says otherwise, by our optimiser, in which a learned potential only chooses the next point. Each energy is then a single point from a fresh start, with its total moment held at a whole number. Where a closed shell on a slab had orbitals that polarise easily, or a narrow gap, a start with opposed moments was tried too, and a triplet if that won, if the gap was narrow or, in r²SCAN+rVV10, if one atom had filled and empty levels close together. A molecule with a small gap was tried at other total moments. Other methods began from r²SCAN+rVV10's moments, and on a slab kept an open shell's total. The lowest state is given, and that search can miss a lower one. The values in HSE06-D3(BJ), rev-vdW-DF2 and RPBE are such single points on r²SCAN+rVV10's structures, and not those methods' own minima or saddles. RPBE has no dispersion term, so can put a state that dispersion binds, as it does a large adsorbed molecule, far too high. Short launches in RPBE start each run, seed its spins, and print the charges of r²SCAN+rVV10's orbitals, which they then hold still. Their energies and forces, of which VASP can warn, aren't used. HSE06's exact exchange is on VASP's coarser grid (PRECFOCK = Fast), which by an estimate puts about 1% of such cases off by 0.02 to 0.05 eV, or over 10% of a small value.", "search": "Paths were searched with the potential PET-MAD (PET-MAD-S 1.6, learned from r²SCAN without spin), with D3(BJ) added. From 3 choices of reacting atoms it relaxed 166 poses with the bonds half made, tried to climb from 18 of them to saddles, and drove the bonds from 16 other starts, and found 23 paths, repeats included. 7 of the lowest paths were then tried in DFT. The record gives one that runs downhill from the gas if there is one, and otherwise the lowest, preferring those without side reactions. Each saddle has a negative curvature in DFT, and was followed down on both sides. A lower path, or another reaction altogether, may exist. Any barrier between the gas and the path's start wasn't searched for in DFT. Beside those counts, a second search from 31 new starts, with another learned potential, offered DFT two further paths. The lowest product was also sought by a second search, from new starts. Adsorbed forms were then sought again, by 236 relaxations on PET-MAD, this time also keeping those in which a proton passes to a base. DFT relaxed none of the new forms.", "clusters": "A value “on a cluster” is the slab's in HSE06-D3(BJ), plus the named method's less HSE06-D3(BJ)'s on H8Cl2O4Si2, which is cut from each structure around the reacting atoms, with H on its 5 cut bonds. A gas is its own cluster. Those runs are PySCF's, all-electron and scalar-relativistic (X2C), with density fitting and no counterpoise correction. The functionals are in x2c-TZVPPall with added diffuse functions, and the VV10 and rVV10 terms are evaluated on densities that were converged without them. CCSD(T) is on restricted Hartree–Fock orbitals in x2c-TZVPPall, with a frozen core, and without the empty natural orbitals that MP2 and HSE06 hardly fill. MP2 adds those orbitals and the step to x2c-QZVPPall with diffuse functions, without extrapolating. Whatever the cluster leaves out, such as most of a molecule's binding by dispersion, stays the hybrid's. As a test of the cut, the change from r²SCAN+rVV10 to HSE06-D3(BJ) in the barrier differs by 0.04 eV between cluster and slab, or 3% of that value. In six steps of deposition, ωB97M-V's values on a cluster lay a mean 0.07 eV (6%) from its values on the whole slab in our DFT code, mostly binding more, and 0.19 eV (25%) for one adsorption.", "zero_point_terms": "They are harmonic, from the vibrations of 11 atoms at and around the reacting bonds, with all the others held. DFT's are from central differences of 0.03 Å, which soften the turning of an X–H, so that a free H₂'s or HF's reads up to about 200i cm⁻¹. "}, "known_errors": ["Where 17 saddles from the same search were set against experiments, mostly for small molecules on silicon and metals, r²SCAN+rVV10's energy from the gas was off by 0.38 eV on average (70% of their mean size), and too low in 16. Against seven measured activation energies of eliminations from silanes, halodisilanes and germanes in the gas, r²SCAN+rVV10 with zero-point terms was off by 0.18 eV on average (8%), and missed our mark on the changes between like reactions (0.28 eV off, or about 100% of their mean size). On those molecules ωB97M-V (7%) and CCSD(T) (5%) met our marks. The highest step of one atom's removal didn't predict the measured activation energies of eight whole etches of Si and SiO₂, and missed our mark. Three of those, all by halogens or their atoms, had a stage for which no path to a stable product was found, and the other five were off by 0.8 eV on average (about 80%). These checks, and any counts of repeated searches, are from calculations in our DFT code, another code. The quickest 26 of 28 steps that were searched afresh in both codes had the same sort of outcome, though in one a search found only a part of the path. Their r²SCAN+rVV10 barriers and other energies differed by a mean 0.018 eV (under 2%), and by at most 0.05 eV but for two reaction energies (0.13 and 0.28 eV), whose searches probably found different products. The other 2 weren't compared.", "In a random 44 steps with a whole barrier, a harder search from another seed moved that by a mean 0.04 eV (3%), and lowered no highest saddle by over 0.05 eV, but in two it found only a barrier 0.3 or 0.5 eV (5 or 48%) higher. Of eight with a partial or stray path, it lowered one by 1.05 eV (75% of those barriers' mean). Of 11 with no barrier, it gave a saddle in one. ", "Energies are electronic ones, extrapolated to no smearing, with no zero-point, thermal or entropy terms and no spin–orbit coupling. They hold for this slab and coverage, and the slab's size wasn't varied for this case.", "A lower adsorbed form may still lie nearby. "], "reacting_bonds": {"mechanism_searched": "The reacting Si atom gains Cl, and the O atom from which it parts gains H. The proton goes by way of H₂O, which takes it and gives up one of its own.", "site_and_mechanism": "by a relay", "bonds_to_form": ["Si81–Cl105", "O107–H106", "O85–H108"], "bonds_to_break": ["Cl105–H106", "O107–H108", "Si81–O85"]}, "outcome": "One saddle was found on the path. The step's largest rise is from the adsorbed complex to the products apart.", "values": [{"quantity": "barrier", "definition": "The energy of the saddle less that of the adsorbed complex. The path itself starts 0.06 eV above the latter, and no barrier between those two was calculated.", "eV": {"r²SCAN+rVV10": 1.54, "CCSD(T) on a cluster": 1.7, "HSE06-D3(BJ)": 1.56, "rev-vdW-DF2": 1.52, "RPBE": 2.1, "ωB97M-V on a cluster": 1.58}}, {"quantity": "saddle's energy from the gas", "definition": "The energy of the saddle less that of the reactants apart. It's negative where the saddle lies below the gas's level.", "eV": {"r²SCAN+rVV10": 0.87, "CCSD(T) on a cluster": 1.16, "HSE06-D3(BJ)": 0.95, "rev-vdW-DF2": 0.93, "RPBE": 2.12, "ωB97M-V on a cluster": 0.99}}, {"quantity": "reverse barrier", "definition": "The energy of the saddle less that of the path's end.", "eV": {"r²SCAN+rVV10": 0.11, "CCSD(T) on a cluster": 0.13, "HSE06-D3(BJ)": 0.09, "rev-vdW-DF2": 0.06, "RPBE": 0.08, "ωB97M-V on a cluster": 0.09}}, {"quantity": "largest rise", "definition": "Each method's own largest rise from one state to a later one, between the reactants and the products, among the states that it calculated. In r²SCAN+rVV10 it's from the adsorbed complex to the products apart. In r²SCAN+rVV10 its surface after the step lies 1.04 eV above the lowest product found, so a better way to the gas may need up to that much less.", "eV": {"r²SCAN+rVV10": 1.9, "CCSD(T) on a cluster": 1.94, "HSE06-D3(BJ)": 1.86, "rev-vdW-DF2": 1.86, "RPBE": 2.12, "ωB97M-V on a cluster": 1.89}}, {"quantity": "adsorption energy", "definition": "The energy of the adsorbed complex less that of the reactants apart. It's negative where the gas binds, before it reacts. Only places near the reacting sites were searched.", "eV": {"r²SCAN+rVV10": -0.66, "CCSD(T) on a cluster": -0.54, "HSE06-D3(BJ)": -0.61, "rev-vdW-DF2": -0.59, "RPBE": 0.01, "ωB97M-V on a cluster": -0.58}}, {"quantity": "reaction energy", "definition": "The energy of the products apart less that of the reactants apart. It's negative where the step releases energy. The surface after was relaxed from this path's end, and may not be in its lowest form.", "eV": {"r²SCAN+rVV10": 1.24, "CCSD(T) on a cluster": 1.4, "HSE06-D3(BJ)": 1.25, "rev-vdW-DF2": 1.27, "RPBE": 1.99, "ωB97M-V on a cluster": 1.31}}, {"quantity": "reaction energy to the lowest product found", "definition": "The same equation's energy, to the lowest product of a separate search over sites and conformers, which a learned potential proposed and DFT relaxed. No path to that product was calculated. This case's series take this value. Its route or site: by a relay. In it O57 is bonded to H108 and Si53; Si81 is bonded to O78, O85, Cl101 and Cl105; Cl105 is bonded to Si81; H108 is bonded to O57.", "eV": {"r²SCAN+rVV10": 0.2, "HSE06-D3(BJ)": 0.25, "rev-vdW-DF2": 0.2, "RPBE": 0.73}, "agreement": "The slab's 3 methods with dispersion agree on the sign, and span 0.05 eV, or 25% of r²SCAN+rVV10's value. RPBE, without dispersion, has the same sign as r²SCAN+rVV10."}, {"quantity": "reaction energy before anything leaves", "definition": "The energy of the path's end less that of the reactants apart.", "eV": {"r²SCAN+rVV10": 0.77, "CCSD(T) on a cluster": 1.03, "HSE06-D3(BJ)": 0.86, "rev-vdW-DF2": 0.87, "RPBE": 2.03, "ωB97M-V on a cluster": 0.9}}, {"quantity": "desorption energy of what leaves", "definition": "The energy of the products apart less that of the path's end. It includes the surface's relaxation afterwards, and no barrier to it was searched for. In r²SCAN+rVV10 its surface after the step lies 1.04 eV above the lowest product found, so a better way to the gas may need up to that much less.", "eV": {"r²SCAN+rVV10": 0.47, "CCSD(T) on a cluster": 0.37, "HSE06-D3(BJ)": 0.39, "rev-vdW-DF2": 0.4, "RPBE": -0.05, "ωB97M-V on a cluster": 0.41}}], "states": {"about": "All of these are r²SCAN+rVV10's, unless a key names another method. An atom's number is its place in the cell, and a bonded neighbour is any atom within about 1.3 times the sum of the covalent radii, which at a saddle can be a mere contact. Energies count from the surface before the step, with any arriving gas far away. An imaginary wavenumber is from DFT's curvature along a direction that the optimiser's model gave, so its size is roughly a lower limit. Stiff vibrations are the harmonic ones above 1300 cm⁻¹, of the atoms around the reacting bonds alone. A slab's gap and edges are those of the whole thin slab at its k-points, surface states and underside included, so they aren't the material's own. Where a molecule has no bound empty level, its LUMO is a state of its box. The dipole is the whole cell's, and is positive where its positive end is on top. Bader's charges are from VASP's smooth valence density, in basins that critic2 found, and in tests lay up to 0.23 e from those of our DFT code (about 6% of Si's, and 10% of H's). ", "in_order": [{"state": "the surface before the step", "is": "a minimum", "lengths_Å": {"Si81–O85": 1.61}, "bonded_neighbours_Å": {"Si81": "O85 1.61, O78 1.61, O57 1.62, Cl101 2.01", "O85": "Si61 1.61, Si81 1.61"}, "bader_charges_e": {"Si81": 3.18, "O85": -1.62}, "gap_eV": {"r²SCAN+rVV10": 6.8, "HSE06-D3(BJ)": 7.76}, "band_edges_from_the_vacuum_eV": {"r²SCAN+rVV10": {"highest_filled": -8.57, "lowest_empty": -1.77}, "HSE06-D3(BJ)": {"highest_filled": -9.28, "lowest_empty": -1.51}}, "dipole_e_Å": -0.62, "angles_deg": {"Si81–O85–Si61": 138}}, {"state": "the first arriving gas", "is": "a molecule of HCl", "lengths_Å": {"Cl105–H106": 1.28}, "stiff_vibrations_per_cm": [2979], "bonded_neighbours_Å": {"Cl105": "H106 1.28", "H106": "Cl105 1.28"}, "bader_charges_e": {"Cl105": -0.3, "H106": 0.3}, "homo_lumo_gap_eV": {"r²SCAN+rVV10": 7.79, "HSE06-D3(BJ)": 8.3}}, {"state": "the second arriving gas", "is": "a molecule of H₂O", "lengths_Å": {"O107–H108": 0.96}, "stiff_vibrations_per_cm": [1629, 3778, 3882], "bonded_neighbours_Å": {"O107": "H108 0.96, H109 0.96", "H108": "O107 0.96"}, "bader_charges_e": {"O107": -1.25, "H108": 0.62}, "homo_lumo_gap_eV": {"r²SCAN+rVV10": 7.19, "HSE06-D3(BJ)": 7.95}}, {"state": "the adsorbed complex", "is": "a minimum off the path, the lowest that was found with the gas whole, which may lie at another site", "energy_eV": -0.66, "lengths_Å": {"O107–H106": 1.76, "Cl105–H106": 1.31, "O107–H108": 0.97, "H108–Cl102": 2.6, "H109–Cl99": 2.61}, "stiff_vibrations_per_cm": [1608, 2527, 3724, 3819], "bonded_neighbours_Å": {"Cl99": "Si75 2.03", "Cl102": "Si82 2.03", "Cl105": "H106 1.31", "H106": "Cl105 1.31", "O107": "H109 0.96, H108 0.97", "H108": "O107 0.97", "H109": "O107 0.96"}, "bader_charges_e": {"Cl99": -0.75, "Cl102": -0.75, "Cl105": -0.44, "H106": 0.41, "O107": -1.3, "H108": 0.66, "H109": 0.66, "sum over the atoms from the gas": -0.02}, "gap_eV": {"r²SCAN+rVV10": 5.66, "HSE06-D3(BJ)": 6.63}, "dipole_e_Å": -0.82}, {"state": "the path's start", "is": "a minimum", "energy_eV": -0.61, "lengths_Å": {"Si81–Cl105": 3.89, "O107–H106": 1.69, "O85–H108": 2.18, "Cl105–H106": 1.32, "O107–H108": 0.97, "Si81–O85": 1.62}}, {"state": "the saddle", "is": "a saddle", "energy_eV": 0.87, "lengths_Å": {"Si81–Cl105": 2.08, "O107–H106": 0.96, "O85–H108": 1.0, "Cl105–H106": 3.49, "O107–H108": 1.62, "Si81–O85": 2.31}, "angles_deg": {"H106–Cl105–Si81": 105, "O85–Si81–Cl105": 76, "Cl105–H106–O107": 75, "H108–O107–H106": 114, "O107–H108–O85": 176, "Si81–O85–H108": 104}, "stiff_vibrations_per_cm": [1602, 3052, 3703, 3801], "bonded_neighbours_Å": {"Si81": "O78 1.63, O57 1.63, Cl101 2.06, Cl105 2.08", "O85": "H108 1.00, Si61 1.61", "Cl105": "Si81 2.08", "H106": "O107 0.96", "O107": "H106 0.96, H109 0.97", "H108": "O85 1.00"}, "bader_charges_e": {"Si81": 3.08, "O85": -1.54, "Cl105": -0.73, "H106": 0.66, "O107": -1.31, "H108": 0.72}, "gap_eV": {"r²SCAN+rVV10": 5.72, "HSE06-D3(BJ)": 6.61}, "dipole_e_Å": -0.42}, {"state": "the path's end", "is": "a minimum", "energy_eV": 0.77, "lengths_Å": {"Si81–Cl105": 2.03, "O107–H106": 0.96, "O85–H108": 0.98, "Cl105–H106": 3.61, "O107–H108": 1.69, "Si81–O85": 3.02}, "stiff_vibrations_per_cm": [1595, 3325, 3737, 3838], "bonded_neighbours_Å": {"Si81": "O57 1.61, O78 1.61, Cl101 2.02, Cl105 2.03", "O85": "H108 0.98, Si61 1.59", "Cl105": "Si81 2.03", "H106": "O107 0.96", "O107": "H106 0.96, H109 0.96", "H108": "O85 0.98"}, "bader_charges_e": {"Si81": 3.1, "O85": -1.52, "Cl105": -0.74, "H106": 0.66, "O107": -1.32, "H108": 0.71}, "gap_eV": {"r²SCAN+rVV10": 6.33, "HSE06-D3(BJ)": 7.23}, "dipole_e_Å": -0.3}, {"state": "the surface after the step", "is": "a minimum", "lengths_Å": {"Si81–Cl105": 2.05, "O85–H108": 0.96, "Si81–O85": 3.29}, "stiff_vibrations_per_cm": [3729], "bonded_neighbours_Å": {"Si81": "O57 1.60, O78 1.60, Cl101 2.01, Cl105 2.05", "O85": "H108 0.96, Si61 1.61", "Cl105": "Si81 2.05", "H108": "O85 0.96"}, "bader_charges_e": {"Si81": 3.1, "O85": -1.5, "Cl105": -0.73, "H108": 0.69}, "gap_eV": {"r²SCAN+rVV10": 6.62, "HSE06-D3(BJ)": 7.55}, "band_edges_from_the_vacuum_eV": {"r²SCAN+rVV10": {"highest_filled": -8.31, "lowest_empty": -1.69}, "HSE06-D3(BJ)": {"highest_filled": -8.99, "lowest_empty": -1.44}}, "dipole_e_Å": -0.55}, {"state": "the leaving gas", "is": "a molecule of H₂O", "lengths_Å": {"O107–H106": 0.96}, "stiff_vibrations_per_cm": [1636, 3785, 3888], "bonded_neighbours_Å": {"H106": "O107 0.96", "O107": "H109 0.96, H106 0.96"}, "bader_charges_e": {"H106": 0.62, "O107": -1.25}, "homo_lumo_gap_eV": {"r²SCAN+rVV10": 7.19, "HSE06-D3(BJ)": 7.96}}]}, "structures": {"about": "Positions in Å of the reacting groups and the atoms that hold them, with the vacuum along +z. The minima and saddles are r²SCAN+rVV10's. The slab is periodic in its plane, so two bonded atoms may be printed a cell apart.", "the path's start": "O57 5.42 11.10 11.74; Si61 7.52 13.98 11.78; O78 3.98 13.16 12.37; Si81 5.25 12.29 12.82; O85 6.59 13.21 12.87; Cl101 5.00 11.52 14.67; Cl105 4.55 15.08 15.44; H106 5.78 14.64 15.67; O107 7.29 13.89 15.78; H108 7.31 13.46 14.92; H109 7.21 13.17 16.42", "the saddle": "O57 5.59 10.85 12.15; Si61 7.78 13.86 11.64; O78 4.27 13.06 12.29; Si81 5.11 12.00 13.19; O85 7.24 12.65 12.55; Cl101 3.84 10.86 14.35; Cl105 5.82 13.10 14.82; H106 9.23 12.34 14.97; O107 8.84 11.68 14.38; H108 7.83 12.31 13.28; H109 8.53 10.96 14.94", "the path's end": "O57 5.67 11.05 12.06; Si61 7.97 13.89 11.59; O78 4.12 13.07 12.35; Si81 4.99 11.99 13.18; O85 7.86 12.51 12.36; Cl101 3.90 10.80 14.39; Cl105 6.04 13.09 14.53; H106 9.50 12.26 15.12; O107 9.02 11.61 14.59; H108 8.25 12.27 13.23; H109 8.61 10.99 15.19"}, "run_times": ["search for the lowest product with the learned potential PET-MAD and D3(BJ), 2 runs (106 to 109 atoms): 230 to 254 s each on 16 vCPUs (AMD EPYC).", "search for the step's paths with the learned potential PET-MAD and D3(BJ) (109 atoms): 4,610 s on 16 vCPUs (AMD EPYC).", "starts for a second search with the learned potential PET-MAD and D3(BJ) (109 atoms): 298 s on 8 vCPUs (AMD EPYC).", "searches for saddles and their ends with a learned potential, and not DFT (109 atoms): 131 s on one shared H100.", "single points on a second search's paths with the learned potential PET-MAD and D3(BJ) (109 atoms): 111 s on 4 vCPUs (Intel Xeon).", "first guesses at the step's saddles with the learned potential PET-MAD and D3(BJ) (106 atoms): 297 s on 16 vCPUs (AMD EPYC).", "relaxations with a learned potential, and not DFT (106 atoms): 64 s on one shared H100.", "checks of the proposed structures with the learned potential PET-MAD and D3(BJ) (106 atoms): 18 s on 8 vCPUs (AMD EPYC).", "search for adsorbed complexes with the learned potential PET-MAD and D3(BJ), 2 runs (109 atoms): 594 to 651 s each on 16 vCPUs (AMD EPYC).", "single points of a molecule or a capped cluster in HSE06-D3(BJ), ωB97M-V, r²SCAN+rVV10, in a triple-zeta basis, in PySCF, 8 runs (2 to 16 atoms): 6 to 143 s each on 8 vCPUs (AMD EPYC).", "CCSD(T) of a molecule or a capped cluster in a triple-zeta basis, with MP2 in a quadruple-zeta one, in PySCF, 4 runs (2 to 11 atoms): 5 to 106 s each on 8 vCPUs (AMD EPYC).", "CCSD(T) of a molecule or a capped cluster in a triple-zeta basis, with MP2 in a quadruple-zeta one, in PySCF, 4 runs (13 to 16 atoms): 171 to 694 s each on 16 vCPUs (AMD EPYC, Intel Xeon)."]}